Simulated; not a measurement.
{"formula": "Li2BeSiO4", "space_group": "Pc", "property": "band gap", "method": {"name": "HSE06, without phonons or spin–orbit coupling, but for the values that name the coupling", "program": "dft"}, "notes": ["Coordinates of k are in the reciprocal axes of the conventional cell."], "structure": {"cell": {"a": 4.691, "b": 4.933, "c": 7.675, "beta": 127.68}, "sites": [["Li", "2a", 0, 0.1649, 0], ["Li", "2a", 0.2525, 0.3243, 0.7523], ["Be", "2a", 0.5118, 0.1792, 0.5012], ["Si", "2a", 0.7609, 0.3209, 0.2501], ["O", "2a", 0.1371, 0.3006, 0.2805], ["O", "2a", 0.4536, 0.1423, 0.0341], ["O", "2a", 0.6398, 0.361, 0.7197], ["O", "2a", 0.8272, 0.1995, 0.4697]], "relaxed_in": "r²SCAN", "starting_structure": "a calculated one from the Materials Project"}, "values": {"band_gap_eV": 8.04, "gap_type": "indirect", "valence_top_at": "zone-boundary point k = (0.5, 0, −1)", "conduction_bottom_at": "Γ", "least_direct_gap_eV": 8.32, "least_direct_gap_at": "Γ", "band_gap_with_spin_orbit_eV": 8.04}, "ground_state": {"method": "r²SCAN", "program": "dft", "energy_above_hull_meV_per_atom": 0, "band_gap_eV": 6.92, "magnetic_order": "none"}, "notes_on_the_results": {"notes": ["Spin–orbit coupling doesn't change the gap in r²SCAN on this structure, and so is taken not to change HSE06's."], "on_the_method": {"known_error": "In our tests on 19 crystals other than halides to which it gave over 6 eV, HSE06 missed the measured gap, mostly an edge of absorption, by 0.65 eV on average, and was usually too narrow."}}, "run_times": {"this_property": ["HSE06 single point with band energies (16 atoms, 36 k-points, bands at 6 k-points): 16 s on 16 vCPUs (AMD EPYC).", "r²SCAN+SOC single point with band energies (16 atoms, 72 k-points, with a search for the band edges over many further k-points): 25 s on 16 vCPUs (AMD EPYC).", "Together these used 11 vCPU-minutes.", "Of these, the runs added for a study of the band edges with spin–orbit coupling (methods run: r²SCAN+SOC) used 6.7 vCPU-minutes.", "A calculation may also rest on runs that weren't added for it."]}}